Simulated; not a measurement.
{"formula": "LiY2PtO6", "space_group": "P2_1/c", "property": "relaxed structure and formation energy", "method": {"name": "r²SCAN", "program": "our DFT code", "known_error": "On oxides and halides in our tests, it missed measured formation enthalpies by 0.07 eV per atom and volumes by 1% on average. Its competing phases and elements may have used any of our builds. Put on one zero, their energies agreed within 0.13 meV per atom in nine of ten, but about one magnetic run in fifty ended in another state."}, "notes": ["A learned potential took the relaxation's first steps, and DFT finished it. No distortion of lower symmetry was looked for, except any that an order of spins or orbitals brings, so the crystal may be unstable against one.", "The values with spin–orbit coupling rest on a further run, with no atom moved and the spins started along c. All the others leave it out. In our tests on six compounds, our DFT code and VASP differed by 0.01 eV per atom on average in the coupling's effect on the formation energy.", "The hull is built from a list of measured and predicted phases of these elements, in the same method. Most of those were relaxed by a learned potential and then loosely by DFT, which in a few left the potential's cell as it was.", "In our tests the cohesive energies of 22 transition metals missed by 0.4 eV per atom on average, and a compound carries its elements' errors in proportion.", "A label such as O1 counts that element's sites, in the structure's order.", "The formation energy is relative to bcc Li, hcp Y (ferromagnetic in r²SCAN, unlike the real metal; the moments lower that metal by about 40 meV per Y atom), fcc Pt and O₂ molecules.", "Our list of phases has no other structure of this formula, so none was compared.", "Its gap is called direct or indirect in the zone of the magnetic cell, which is twice as large as the crystal's primitive cell and folds its bands.", "Its band edges weren't searched for again with spin–orbit coupling, so its gap with that may be too wide. Its two gaps alone don't show whether spin–orbit coupling has inverted the bands.", "r²SCAN can choose the wrong magnetic order, or give one to a crystal that really has none."], "caution": "Some of these results are doubtful; see the notes after them.", "values": {"formation_energy_eV_per_atom": -2.491, "energy_above_hull_meV_per_atom": 29, "cohesive_energy_eV_per_atom": 5.75, "band_gap_eV": 0.11, "gap_is_direct": true, "least_direct_gap_eV": 0.11, "density_g_per_cm3": 7.0, "volume_Å3_per_atom": 11.29, "magnetic_order": "antiferromagnetic", "kind_of_order_is_decided_in_this_method": true, "net_moment_μB_per_formula_unit": 0.0, "formation_energy_with_spin_orbit_eV_per_atom": -2.508, "band_gap_with_spin_orbit_eV": 0.07, "dimensions_of_bonding": 3, "is_polar": false, "nearest_neighbours_Å": {"Pt–O": 1.97, "Li–O": 2.02, "Y–O": 2.25}, "neighbours": {"Li": "6 O (2 at 2.02, 2 at 2.10 and 2 at 2.13 Å) [LiO₆ octahedron, angles 86 to 94°]", "Y": "8 O at 2.25 to 2.69 Å [1 more O at 3.22 Å]", "Pt": "6 O (2 at 1.97, 2 at 1.98 and 2 at 2.01 Å) [PtO₆ octahedron]", "O1": "1 Pt at 2.01 Å, 1 Li at 2.10 Å and 3 Y (1 at 2.27, 1 at 2.46 and 1 at 2.59 Å)", "O2": "1 Pt at 1.98 Å, 1 Li at 2.13 Å and 3 Y (1 at 2.30, 1 at 2.47 and 1 at 2.69 Å)", "O3": "1 Pt at 1.97 Å, 1 Li at 2.02 Å and 2 Y at 2.25 and 2.29 Å"}, "shortest_distances_of_other_pairs_Å": {"Li–Y": 3.02, "Y–Pt": 3.05, "Y–Y": 3.72, "Li–Pt": 3.75}, "lowest_mixture_of_other_formulas": [{"formula": "Y2O3", "space_group": "Ia-3", "share_of_atoms": 0.375, "formation_energy_eV_per_atom": -3.871, "structure_is_from": "the Materials Project"}, {"formula": "Li2PtO3", "space_group": "C2", "share_of_atoms": 0.3, "formation_energy_eV_per_atom": -1.495, "structure_is_from": "the Materials Project"}, {"formula": "Y2Pt2O7", "space_group": "Fd-3m", "share_of_atoms": 0.275, "formation_energy_eV_per_atom": -2.247, "structure_is_from": "the Materials Project"}, {"formula": "O2", "space_group": "C2/m", "share_of_atoms": 0.05, "formation_energy_eV_per_atom": -0.028, "structure_is_from": "the Materials Project"}], "energy_above_that_mixture_meV_per_atom": 29}, "structure": {"cell": {"a": 5.278, "b": 5.711, "c": 9.067, "beta": 124.25}, "sites": [["Li", "2a", 0, 0, 0], ["Y", "4e", 0.2226, 0.0824, 0.7468], ["Pt", "2d", 0.5, 0, 0.5], ["O", "4e", 0.1316, 0.1854, 0.4419], ["O", "4e", 0.2671, 0.7041, 0.4389], ["O", "4e", 0.3709, 0.0402, 0.2516]], "relaxed_in": "r²SCAN", "before_relaxation": {"source": "a calculated one from the Alexandria database", "space_group": "P2_1/c", "cell": {"a": 5.339, "b": 5.764, "c": 9.221, "beta": 124.34}, "sites": [["Li", "2a", 0, 0, 0], ["Y", "4e", 0.2236, 0.0816, 0.7474], ["Pt", "2d", 0.5, 0, 0.5], ["O", "4e", 0.1316, 0.1849, 0.4414], ["O", "4e", 0.2628, 0.7023, 0.4369], ["O", "4e", 0.3753, 0.0432, 0.2525]]}}, "notes_on_the_results": {"notes": ["Through its 6 O, Li shares faces with 2 Y, edges with 4 Y, and corners with 2 Y and 6 Pt. Through its 8 O, Y shares faces with 1 Li and 1 Pt, edges with 2 Li, 4 Y and 2 Pt, and corners with 1 Li, 6 Y and 1 Pt. Through its 6 O, Pt shares faces with 2 Y, edges with 4 Y, and corners with 6 Li and 2 Y.", "In r²SCAN, a gap as narrow as this crystal's is often half the real one, or less."]}, "run_times": {"relaxation_and_ground_state": ["The learned potential PET-MAD, first guess at the structure, which DFT may not use (20 atoms): 15 s on 4 vCPUs (AMD EPYC).", "Our DFT code, r²SCAN single point, 2 runs (20 atoms): 15 s (90 k-points, light settings) and 18 s (48 k-points, spin-polarised) on 4 vCPUs (Intel Xeon).", "Our DFT code, r²SCAN single point, 15 runs (spin-polarised): from 8 s (20 atoms, 96 k-points, light settings) to 74 s (40 atoms, 210 k-points) on 16 vCPUs (Intel Xeon), summing to 7.8 min.", "Our DFT code, r²SCAN relaxation, 2 runs (spin-polarised, 5 steps): 24 s (20 atoms, 180 k-points) and 55 s (40 atoms, 48 k-points) on 16 vCPUs.", "Our DFT code, r²SCAN single point with band energies, 3 runs (40 atoms, spin-polarised): from 19 s (32 k-points, bands at 14 k-points) to 2.4 min (210 k-points, bands at 116 k-points) on 16 vCPUs (Intel Xeon), summing to 4.2 min.", "Our DFT code, r²SCAN+SOC single point with band energies (40 atoms, 32 k-points, bands at 14 k-points): 98 s on 16 vCPUs (Intel Xeon).", "Together these used 4.1 vCPU-hours."]}}